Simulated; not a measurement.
{"formula": "CuAl2(P2O7)2", "space_group": "P2_1/c", "property": "relaxed structure and formation energy", "method": {"name": "r²SCAN+U (U = 3 eV on Cu)", "program": "dft", "known_error": "On oxides, oxysalts and halides of mono- and divalent Cu in our tests, each left out of the fit of its elements' energies, it missed measured formation enthalpies by 0.02 eV per atom on average. Its competing phases and elements may have used any of our builds. Put on one zero, their energies agreed within 0.13 meV per atom in nine of ten, but about one magnetic run in fifty ended in another state."}, "notes": ["A learned potential took the relaxation's first steps, and DFT finished it. No distortion of lower symmetry was looked for, except any that an order of spins or orbitals brings, so the crystal may be unstable against one.", "The hull is built from a list of measured and predicted phases of these elements, in the same method. Most of those were relaxed by a learned potential and then loosely by DFT, which in a few left the potential's cell as it was.", "The energies of the metals with a U, and of O₂, F₂ and Cl₂, each have a shift that is fitted to measured formation enthalpies.", "A label such as P1 counts that element's sites, in the structure's order.", "Our list of phases has no other structure of this formula, so none was compared.", "In our tests on ten oxides and oxychlorides of divalent Cu, the gap in r²SCAN with a U missed measured ones by 0.4 eV on average, and was from 1.0 too narrow to 0.4 too wide.", "r²SCAN+U can choose the wrong magnetic order, or give one to a crystal that really has none."], "caution": "Some of these results are doubtful; see the notes after them.", "values": {"formation_energy_eV_per_atom": -2.604, "energy_above_hull_meV_per_atom": 0, "band_gap_eV": 2.48, "gap_is_direct": false, "least_direct_gap_eV": 2.52, "density_g_per_cm3": 3.1, "volume_Å3_per_atom": 11.87, "magnetic_order": "antiferromagnetic", "kind_of_order_is_decided_in_this_method": false, "net_moment_μB_per_formula_unit": 0.0, "dimensions_of_bonding": 3, "is_polar": false, "nearest_neighbours_Å": {"P–O": 1.48, "Al–O": 1.83, "Cu–O": 1.92}, "neighbours": {"Cu": "4 O (2 at 1.92 and 2 at 1.94 Å) [CuO₄ square, angles 81 to 99°]", "Al": "6 O at 1.83 to 2.00 Å [AlO₆ octahedron, angles 79 to 97°]", "P1 and P2": "4 O at 1.48 to 1.60 Å", "O1, O3, O6 and O7": "1 P at 1.48 to 1.50 Å and 1 Al at 1.83 to 1.87 Å (P–O–Al 144 to 166°)", "O2 and O4": "1 P at 1.56 Å, 1 Cu at 1.92 to 1.94 Å and 1 Al at 1.95 to 2.00 Å", "O5": "2 P at 1.60 Å (132° apart)"}, "shortest_distances_of_other_pairs_Å": {"Cu–Al": 2.99}, "lowest_mixture_of_other_formulas": [{"formula": "AlPO4", "space_group": "P3_221", "share_of_atoms": 0.429, "formation_energy_eV_per_atom": -2.959, "structure_is_from": "the Materials Project"}, {"formula": "AlP3O9", "space_group": "P2_1/c", "share_of_atoms": 0.309, "formation_energy_eV_per_atom": -2.657, "structure_is_from": "the Materials Project"}, {"formula": "Cu2P2O7", "space_group": "C2/c", "share_of_atoms": 0.262, "formation_energy_eV_per_atom": -1.918, "structure_is_from": "the Materials Project"}], "energy_above_that_mixture_meV_per_atom": -11}, "structure": {"cell": {"a": 6.464, "b": 5.048, "c": 16.336, "beta": 110.77}, "sites": [["Cu", "2a", 0, 0, 0], ["Al", "4e", 0.2105, 0.2458, 0.8824], ["P", "4e", 0.1145, 0.2477, 0.671], ["P", "4e", 0.4585, 0.2255, 0.5943], ["O", "4e", 0.0213, 0.5255, 0.8828], ["O", "4e", 0.0361, 0.5154, 0.622], ["O", "4e", 0.1288, 0.2319, 0.2635], ["O", "4e", 0.2585, 0.2094, 0.0097], ["O", "4e", 0.3615, 0.2228, 0.6719], ["O", "4e", 0.3691, 0.5634, 0.385], ["O", "4e", 0.4601, 0.0506, 0.4099]], "relaxed_in": "r²SCAN+U (U = 3 eV on Cu)", "before_relaxation": {"source": "a guess, made by putting other elements into another crystal's structure, and relaxing or resizing it with learned potentials", "space_group": "P2_1/c", "cell": {"a": 6.511, "b": 5.091, "c": 16.466, "beta": 110.64}, "sites": [["Cu", "2a", 0, 0, 0], ["Al", "4e", 0.2132, 0.2476, 0.8819], ["P", "4e", 0.1137, 0.244, 0.6707], ["P", "4e", 0.4541, 0.233, 0.5918], ["O", "4e", 0.0152, 0.5145, 0.8796], ["O", "4e", 0.0247, 0.5044, 0.621], ["O", "4e", 0.1365, 0.2356, 0.2638], ["O", "4e", 0.2523, 0.2178, 0.0075], ["O", "4e", 0.3572, 0.229, 0.6689], ["O", "4e", 0.3863, 0.5459, 0.3894], ["O", "4e", 0.4528, 0.0356, 0.4091]]}}, "notes_on_the_results": {"notes": ["The lowest orders that were compared lie within 1 meV per magnetic atom of each other, so in this method the crystal would order only below about 10 K, if at all, unless other pairs of spins couple more strongly.", "Through its 4 O, Cu shares edges with 2 Al, and corners with 4 P. Through its 6 O, Al shares an edge with 1 Cu, and corners with 6 P. Through its 4 O, each P shares corners with 1 Cu, 3 Al and 1 P (P–O–P 132°).", "The formation energy is relative to Cu's fitted energy, fcc Al, black P (measured enthalpies usually start from red P or else from white P, which lies higher) and O₂'s fitted energy.", "The relaxed crystal is itself among the listed phases, one built by analogy with a form of CuFe₂P₄O₁₄.", "The magnetic order is undecided, since the lowest states are too close to rank with confidence.", "The gap depends on the order: in r²SCAN+U and on the same k-points, another state, with a net moment of 1.0 μB per formula unit, has a gap that is 0.11 eV narrower.", "Occupations of the d shells' natural orbitals, out of 1 for each spin, with U = 3 eV on Cu: Cu, majority 1.00 × 3, 0.99, 0.98 and minority 1.00 × 3, 0.98, 0.32.", "The electrons with a U may settle in several states, and this is the lowest that a search found in this cell.", "The band gap is indirect, from Γ to the zone-boundary point k = (0.5, 0, −0.5). The least direct gap lies at Γ. Here k is in the reciprocal axes of the conventional cell."]}, "run_times": {"relaxation_and_ground_state": ["The learned potential PET-MAD, first guess at the structure, which DFT may not use (42 atoms): 16 s on 4 vCPUs (AMD EPYC).", "r²SCAN+U single point, 18 runs (spin-polarised): from 6 s (42 atoms, 16 k-points, light settings) to 39 s (42 atoms, 80 k-points) on 16 vCPUs, summing to 4.3 min.", "r²SCAN+U single point (42 atoms, 12 k-points, light settings): 25 s on 4 vCPUs (Intel Xeon).", "r²SCAN+U search for the lowest filling of the orbitals (42 atoms, 9 k-points, spin-polarised, light settings): 5.9 min on 4 vCPUs (Intel Xeon).", "r²SCAN+U search for the lowest filling of the orbitals (42 atoms, 9 k-points, spin-polarised, light settings): 18 s on 16 vCPUs (Intel Xeon).", "r²SCAN+U relaxation (42 atoms, 24 k-points, spin-polarised, 6 steps): 17 s on 16 vCPUs (AMD EPYC).", "r²SCAN+U single point with band energies, 2 runs (42 atoms, 80 k-points, spin-polarised): 45 s (bands at 53 k-points) and 55 s (bands at 82 k-points) on 16 vCPUs (AMD EPYC).", "Together these used 2.2 vCPU-hours."]}}